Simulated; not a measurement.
{"formula": "Sr3AsN", "space_group": "Pnma", "property": "surface energy and band edges", "of": {"face": "(1 0 0)", "termination": "2 Sr, with As at 1.25 Å beneath it as cut"}, "method": {"name": "r²SCAN+rVV10 on a slab, with HSE06 for the band edges that are marked so", "program": "our DFT code", "known_error": "In our tests on ten faces, ionisation energies were on average 0.4 eV off in HSE06 and 0.8 in r²SCAN, and up to 1.1 and 1.7 too low (MgO), and seven faces' affinities 0.3 and 0.4 eV off on average, and up to 0.9 and 1.2; the surface energy is untested."}, "notes": ["The band edges are the crystal's own, and leave out the face's states in the gap.", "The cut breaks 8.3 Sr–As (3.27 to 3.50 Å) and 5.5 Sr–N (2.59 Å) bonds per nm², besides 2.8 Sr–As (4.01 Å) contacts, for the two new faces together.", "The slab is bare and stoichiometric. A learned potential (PET-OMat) chose its cut and starting positions, from which r²SCAN+rVV10 relaxed it, with its middle held. A reconstruction may have been missed.", "The remaining notes are on the crystal's structure and ground state.", "The gap in r²SCAN+rVV10 is typically 20 to 30% too narrow, by our tests."], "caution": "Some of these results are doubtful; see the notes after them.", "values": {"surface_energy_J_per_m2": 0.77, "ionisation_energy_eV": 1.74, "electron_affinity_eV": 0.63, "ionisation_energy_hse06_eV": 1.89, "electron_affinity_hse06_eV": 0.28, "gap_at_face_eV": 0.23, "empty_surface_states_below_conduction_bottom_eV": 0.87, "tensile_surface_stress_averaged_over_directions_N_per_m": 0.8, "outer_atoms_move_out_from_slab_middle_A": {"Sr": -0.3}}, "structure": {"cell": {"a": 7.204, "b": 10.139, "c": 7.126}, "sites": [["Sr", "4c", 0.0159, 0.25, 0.0636], ["Sr", "8d", 0.21, 0.0336, 0.7096], ["As", "4c", 0.4642, 0.25, 0.9929], ["N", "4a", 0, 0, 0]], "relaxed_in": "r²SCAN+rVV10", "starting_structure": "a calculated one from the Open Quantum Materials Database", "slab": {"atoms": 60, "thickness_A": 21.6, "surface_cell": {"a": 7.13, "b": 10.14, "gamma": 90.0}}}, "ground_state": {"method": "r²SCAN+rVV10", "program": "our DFT code", "energy_above_hull_meV_per_atom": 0, "magnetic_order": "none"}, "notes_on_the_results": {"notes": ["The ionisation energy lies outside the usual range, so it may be wrong.", "The remaining notes are on the crystal's structure and ground state.", "An estimate puts this formula's other structure higher. It rests on a stored DFT result in VASP's r²SCAN+rVV10, shifted by a fit to the scale of our DFT code's r²SCAN+rVV10. Only the shift depends on a structure that a learned potential relaxed."]}, "run_times": {"this_property": ["The learned potential PET-OMat, first guess at the structure, which DFT may not use (20 atoms): 14 s on 4 vCPUs (AMD EPYC).", "The learned potential PET-OMat, screening and relaxations of candidate slabs, 4 runs (at most 128 atoms): from 88 s (1 face) to 8.2 min (12 faces) on 16 vCPUs (AMD EPYC), summing to 13 min.", "Our DFT code, r²SCAN+rVV10 relaxation in a fixed cell, 8 runs (cell with vacuum): from 46 s (60 atoms, 4 k-points, 6 steps) to 10 min (100 atoms, 12 k-points, 6 steps) on 16 vCPUs, summing to 22 min.", "Our DFT code, r²SCAN+rVV10 single point, 17 runs: from 6 s (20 atoms, 60 k-points) to 8.6 min (100 atoms, 24 k-points, cell with vacuum) on 16 vCPUs, summing to 30 min.", "Our DFT code, r²SCAN+rVV10 single point (20 atoms, 3×3×3 k-mesh): 15 s on 4 vCPUs (Intel Xeon).", "Our DFT code, r²SCAN+rVV10 single point with band energies, 3 runs (bands at 14 k-points, cell with vacuum): from 2.1 min (60 atoms, 12 k-points) to 10 min (100 atoms, 24 k-points) on 16 vCPUs (Intel Xeon), summing to 18 min.", "Our DFT code, r²SCAN+rVV10 single point with band energies, 2 runs (20 atoms, bands at 1 k-point): 14 s (18 k-points) and 22 s (32 k-points) on 4 vCPUs (Intel Xeon).", "Our DFT code, HSE06 single point (20 atoms, 32 k-points): 24 s on 32 vCPUs (AMD EPYC).", "Our DFT code, HSE06 single point, 3 runs (cell with vacuum): from 2.8 min (40 atoms, 6 k-points) to 8.6 min (60 atoms, 4 k-points) on 16 vCPUs (Intel Xeon), summing to 18 min.", "Together these used 27 vCPU-hours.", "These runs were for 5 cuts of its faces together."]}}